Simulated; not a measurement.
{"material": "amorphous Hf₀.₉Si₀.₁O₁.₇₁N₀.₁₉ on GaN", "family": "amorphous insulators on GaN and silicon carbide", "design": {"channel": "GaN", "host": "Hf", "guest": "Si", "share": 0.1, "nitrogen": 0.1}, "what": "one cell of amorphous Hf₀.₉Si₀.₁O₁.₇₁N₀.₁₉", "formula": "Hf32N6O61Si3", "method": "Quenched from the melt with the learned potential PET-MAD, which also gave the vibrations, and relaxed with its cell in r²SCAN (our DFT code). The gap with vibrations is from one snapshot, so its difference from the gap at rest is noisy. A gap is at Γ. It passes over one filled level for every 20 anions, and up to as many empty ones that are spread over fewer than ten atoms. The optical permittivity is from r²SCAN in VASP.", "check_against_measurements": {"summary": "Barriers for holes were compared with 18 photoemission values from three groups, mostly of simple oxides on GaN. A change of insulator within one group's values was 0.63 eV off, against 1.03 eV for predicting no change, but among the metal oxides alone it was hardly better than predicting no change. Barriers for electrons failed the same check (1.6 eV off, no better than no change), and oxynitrides, the interface's own dipole and the other properties are unchecked.", "properties": {"barrier for holes": {"bar": "missed, with an error in a change of 0.63 eV, where 0.5 was allowed and predicting no change gives 1.03", "least_change_taken_as_resolved": "0.65 eV"}}, "failed": {"barrier for electrons": "an error in a change of 1.63 eV, against a bar of 0.50 and 1.60 for predicting no change"}}, "known_limit": "Against 12 measured cases on GaN and SiC, ten of this method's conduction edges were within about 0.8 eV, as often high as low. MgO's was about 3 eV too low, and that of an oxide of Al and Ti 1.5 eV too high. So a change in the barrier for electrons between insulators was no better than predicting none.", "caveats": ["By our own rule, a cell is partly crystallised if its cations' strongest Bragg peak is over half a perfect crystal's. Glassy ones have 0.15 to 0.4 of it, and some lie between.", "The hybrid's gaps of these glasses can miss those of real films by about 2 eV either way. Silica's is 9.9 eV against a measured 8.9 (Afanas'ev and Stesmans, 2000), and MgO's barriers on GaN are 2.3 eV for holes and 0.1 for electrons, against a measured 1.2 and 2.8 (Supardan and colleagues, 2019)."], "quench_ps": 14.1, "partly_crystallised": false, "density_g_cm3": 9.006, "optical_permittivity_zz": 4.428, "gap_ev": {"r2scan": 4.037, "hse06": 5.008, "dielectric_dependent_pbe0": 5.554, "dielectric_dependent_pbe0_with_vibrations": 5.552}, "cations": {"Hf": {"anions_around": 6.625, "median_bond_angstrom": 2.121}, "Si": {"anions_around": 4.0, "median_bond_angstrom": 1.652}}, "largest_force_left_ev_angstrom": 0.035, "structure_from_learned_potential": {"lattice_angstrom": [[10.812, 0.0, 0.0], [0.0, 10.812, 0.0], [0.0, 0.0, 10.812]], "sites_fractional": [["O", 0.4428, 0.5619, 0.925], ["Hf", 0.4659, 0.0881, 0.5477], ["Hf", 0.4864, 0.7377, 0.5269], ["O", 0.9348, 0.5376, 0.9931], ["Hf", 0.4586, 0.3119, 0.298], ["O", 0.8042, 0.3295, 0.9273], ["O", 0.4464, 0.5872, 0.4103], ["Hf", 0.6781, 0.3449, 0.0709], ["O", 0.8739, 0.6981, 0.7481], ["O", 0.6903, 0.9995, 0.4534], ["Hf", 0.1543, 0.2776, 0.5033], ["O", 0.0454, 0.7157, 0.105], ["O", 0.3235, 0.6621, 0.6218], ["O", 0.6438, 0.7166, 0.4263], ["Si", 0.1352, 0.4273, 0.7853], ["Hf", 0.4026, 0.7196, 0.0153], ["O", 0.7452, 0.4448, 0.6814], ["N", 0.7195, 0.9326, 0.7911], ["Hf", 0.0832, 0.9842, 0.6119], ["O", 0.7131, 0.5628, 0.8996], ["O", 0.9414, 0.004, 0.7278], ["Hf", 0.0461, 0.5981, 0.3841], ["O", 0.7482, 0.4932, 0.173], ["O", 0.3851, 0.7793, 0.8319], ["N", 0.661, 0.1776, 0.6524], ["O", 0.3509, 0.0639, 0.2041], ["O", 0.122, 0.9995, 0.1731], ["O", 0.0668, 0.7872, 0.6297], ["O", 0.9386, 0.6034, 0.5347], ["O", 0.2169, 0.4188, 0.917], ["Hf", 0.2137, 0.7486, 0.7636], ["Hf", 0.8661, 0.6488, 0.137], ["Hf", 0.4433, 0.0441, 0.0422], ["N", 0.5513, 0.3527, 0.9087], ["O", 0.5791, 0.2139, 0.1875], ["O", 0.9362, 0.0928, 0.52], ["O", 0.8285, 0.7979, 0.0092], ["Hf", 0.3397, 0.4841, 0.5514], ["O", 0.479, 0.6723, 0.1817], ["Hf", 0.8915, 0.8634, 0.846], ["O", 0.2754, 0.5514, 0.1296], ["O", 0.3864, 0.8193, 0.3881], ["O", 0.1589, 0.7483, 0.3383], ["O", 0.816, 0.2336, 0.1586], ["O", 0.5427, 0.8622, 0.9959], ["Hf", 0.7159, 0.9501, 0.0337], ["Hf", 0.1998, 0.1691, 0.1142], ["O", 0.9078, 0.7218, 0.3136], ["O", 0.2228, 0.5341, 0.4035], ["Hf", 0.7088, 0.1337, 0.3058], ["Hf", 0.5755, 0.5169, 0.7927], ["O", 0.3163, 0.0509, 0.4573], ["Hf", 0.6067, 0.5848, 0.2763], ["Hf", 0.9447, 0.2126, 0.9664], ["N", 0.204, 0.4034, 0.651], ["Hf", 0.3858, 0.3926, 0.0139], ["O", 0.4581, 0.0228, 0.8332], ["O", 0.3087, 0.3113, 0.18], ["Hf", 0.6714, 0.3417, 0.5429], ["Si", 0.9924, 0.0668, 0.3789], ["O", 0.2224, 0.6984, 0.9518], ["N", 0.0749, 0.1913, 0.3327], ["O", 0.2354, 0.9357, 0.7142], ["O", 0.0882, 0.573, 0.8035], ["Hf", 0.7773, 0.0238, 0.6238], ["Hf", 0.1414, 0.8646, 0.0487], ["O", 0.671, 0.9704, 0.2093], ["O", 0.0739, 0.8505, 0.8745], ["Hf", 0.2555, 0.9357, 0.3196], ["O", 0.8775, 0.0126, 0.3001], ["Hf", 0.1188, 0.5594, 0.0244], ["Hf", 0.9514, 0.3278, 0.2783], ["O", 0.0254, 0.4004, 0.4388], ["Hf", 0.766, 0.8418, 0.3508], ["Hf", 0.3136, 0.6573, 0.2884], ["Hf", 0.2699, 0.0977, 0.8159], ["O", 0.0918, 0.9593, 0.4226], ["O", 0.1545, 0.1524, 0.649], ["O", 0.2836, 0.9682, 0.9717], ["O", 0.5153, 0.4347, 0.1557], ["Hf", 0.5465, 0.8601, 0.7854], ["O", 0.7096, 0.7303, 0.2035], ["O", 0.5973, 0.4199, 0.3831], ["Hf", 0.8671, 0.499, 0.8225], ["O", 0.8764, 0.0374, 0.9783], ["N", 0.357, 0.1984, 0.9725], ["O", 0.0056, 0.3506, 0.8147], ["O", 0.7981, 0.2759, 0.4018], ["Hf", 0.5572, 0.1885, 0.8156], ["O", 0.5037, 0.9124, 0.6067], ["O", 0.0459, 0.2882, 0.1039], ["O", 0.3296, 0.3168, 0.4455], ["O", 0.5534, 0.1933, 0.4198], ["O", 0.8466, 0.8395, 0.5423], ["O", 0.1186, 0.1417, 0.9302], ["O", 0.2949, 0.8134, 0.1542], ["Si", 0.9264, 0.7288, 0.6085], ["O", 0.5095, 0.4308, 0.6266], ["O", 0.0015, 0.5088, 0.2232], ["O", 0.6217, 0.1071, 0.98], ["O", 0.5707, 0.6896, 0.6963], ["O", 0.4011, 0.1848, 0.6926]]}, "structure_after_r2scan": {"lattice_angstrom": [[11.052, -0.11, 0.148], [-0.11, 10.837, 0.148], [0.148, 0.148, 10.56]], "sites_fractional": [["O", 0.4448, 0.5594, 0.9186], ["Hf", 0.4612, 0.0856, 0.548], ["Hf", 0.4844, 0.7392, 0.5303], ["O", 0.9362, 0.5419, 0.9912], ["Hf", 0.4673, 0.31, 0.2939], ["O", 0.8075, 0.3242, 0.9173], ["O", 0.4471, 0.5886, 0.4126], ["Hf", 0.6849, 0.3655, 0.0605], ["O", 0.8697, 0.6929, 0.7537], ["O", 0.7009, 0.9998, 0.4545], ["Hf", 0.1594, 0.2805, 0.5016], ["O", 0.0454, 0.7103, 0.1119], ["O", 0.3246, 0.6554, 0.6253], ["O", 0.64, 0.7197, 0.4298], ["Si", 0.1388, 0.4318, 0.7859], ["Hf", 0.3918, 0.7081, 0.0131], ["O", 0.7461, 0.4492, 0.679], ["N", 0.7179, 0.9252, 0.7941], ["Hf", 0.0776, 0.9842, 0.6136], ["O", 0.7158, 0.5407, 0.9154], ["O", 0.9359, 0.0074, 0.73], ["Hf", 0.0492, 0.5974, 0.3876], ["O", 0.7497, 0.4993, 0.1811], ["O", 0.3786, 0.7788, 0.8296], ["N", 0.6571, 0.1775, 0.6536], ["O", 0.3488, 0.0648, 0.2012], ["O", 0.1259, 0.9973, 0.1743], ["O", 0.0602, 0.7887, 0.6325], ["O", 0.9421, 0.5986, 0.5422], ["O", 0.219, 0.4267, 0.9186], ["Hf", 0.2104, 0.746, 0.7629], ["Hf", 0.8652, 0.6528, 0.1387], ["Hf", 0.429, 0.0281, 0.0338], ["N", 0.5534, 0.3524, 0.9109], ["O", 0.6005, 0.2302, 0.1839], ["O", 0.9384, 0.0925, 0.5151], ["O", 0.8297, 0.8031, 0.0148], ["Hf", 0.3477, 0.479, 0.5554], ["O", 0.4782, 0.6752, 0.1809], ["Hf", 0.8908, 0.8585, 0.8452], ["O", 0.2778, 0.5573, 0.1334], ["O", 0.3832, 0.819, 0.3913], ["O", 0.1599, 0.7481, 0.3422], ["O", 0.8317, 0.2419, 0.1522], ["O", 0.5338, 0.8569, 0.994], ["Hf", 0.7084, 0.9524, 0.026], ["Hf", 0.1955, 0.1744, 0.1187], ["O", 0.9056, 0.717, 0.3181], ["O", 0.2224, 0.5338, 0.4111], ["Hf", 0.7153, 0.1356, 0.3008], ["Hf", 0.5842, 0.5167, 0.7917], ["O", 0.3161, 0.0508, 0.4571], ["Hf", 0.6031, 0.5903, 0.2766], ["Hf", 0.9434, 0.2162, 0.9748], ["N", 0.2082, 0.3957, 0.6519], ["Hf", 0.3888, 0.3894, 0.0097], ["O", 0.4513, 0.0199, 0.8218], ["O", 0.3164, 0.3086, 0.1789], ["Hf", 0.6739, 0.3432, 0.5437], ["Si", 0.9971, 0.0652, 0.3718], ["O", 0.2136, 0.6923, 0.9533], ["N", 0.0811, 0.192, 0.3223], ["O", 0.2292, 0.936, 0.7094], ["O", 0.0914, 0.575, 0.7878], ["Hf", 0.7763, 0.0287, 0.6263], ["Hf", 0.1389, 0.8603, 0.0511], ["O", 0.6758, 0.9744, 0.2094], ["O", 0.0679, 0.8494, 0.8778], ["Hf", 0.2563, 0.9349, 0.3219], ["O", 0.8841, 0.013, 0.2941], ["Hf", 0.1143, 0.5464, 0.0427], ["Hf", 0.9564, 0.3288, 0.2793], ["O", 0.0276, 0.3961, 0.4423], ["Hf", 0.7696, 0.8425, 0.3534], ["Hf", 0.3156, 0.6595, 0.2947], ["Hf", 0.2621, 0.0995, 0.8117], ["O", 0.0925, 0.9604, 0.422], ["O", 0.1505, 0.1515, 0.6468], ["O", 0.274, 0.9649, 0.9604], ["O", 0.5165, 0.4411, 0.1518], ["Hf", 0.5423, 0.8609, 0.7877], ["O", 0.7112, 0.7339, 0.2056], ["O", 0.5937, 0.4205, 0.3862], ["Hf", 0.8725, 0.4936, 0.8215], ["O", 0.8659, 0.0448, 0.9788], ["N", 0.3564, 0.1953, 0.963], ["O", 0.0099, 0.3549, 0.8195], ["O", 0.7981, 0.2786, 0.4017], ["Hf", 0.5431, 0.1921, 0.8159], ["O", 0.5047, 0.9116, 0.6017], ["O", 0.0567, 0.3086, 0.0998], ["O", 0.3348, 0.3199, 0.4433], ["O", 0.5544, 0.1847, 0.4133], ["O", 0.8475, 0.8352, 0.5435], ["O", 0.1152, 0.1436, 0.9376], ["O", 0.2965, 0.8168, 0.1516], ["Si", 0.9253, 0.7259, 0.6101], ["O", 0.5125, 0.4276, 0.6345], ["O", 0.0068, 0.509, 0.2247], ["O", 0.6042, 0.0982, 0.9767], ["O", 0.5694, 0.6909, 0.7016], ["O", 0.3958, 0.189, 0.6865]]}, "run_times": ["r²SCAN and HSE06 on the channel's crystal in our DFT code (4 atoms): 11 s on 16 vCPUs (Intel Xeon).", "melt, quench and vibrations of the glass with PET-MAD, 6 runs (102 atoms): 1,376 to 2,090 s each on 4 vCPUs (AMD EPYC).", "r²SCAN relaxation of the glass in our DFT code, 6 runs (102 atoms): 232 to 1,057 s each on 16 vCPUs (Intel Xeon).", "levels of the glass in our DFT code, once with HSE06 and twice with dielectric-dependent PBE0, 6 runs (102 atoms): 679 to 947 s each on 16 vCPUs (Intel Xeon).", "melt and quench of the insulator on the channel with PET-MAD, 10 runs (284 atoms): 782 to 2,667 s each on 16 vCPUs (AMD EPYC, Intel Xeon).", "r²SCAN relaxation of the stack in our DFT code, 10 runs (374 atoms): 452 to 1,276 s each on 16 vCPUs (Intel Xeon)."]}